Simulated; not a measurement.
{"formula": "HgRh2Se4", "space_group": "Fd-3m", "property": "point defect", "of": {"defect": "Li on Hg's site"}, "method": {"name": "HSE06 supercell at one k-point, with the atoms held where r²SCAN left them after a search in PBEsol, and corrected for its size", "program": "VASP 6.6.1, with our DFT code for the band gap and the permittivities, our DFT code for the step to the valence-band top, and pydefect 0.10.1 for the correction", "known_error": "Only two deep acceptors' levels were checked, which were 0.06 and 0.13 eV deeper than measured. Any check of this hybrid's levels against measurement, here or in the notes, used r²SCAN's step from the supercell's highest filled level to the valence-band top. None was repeated with the hybrid's own step, which is used here. That step is calculated in our DFT code, and is taken to be the same in VASP."}, "notes": ["Charges from +1 to −1 were calculated, in a supercell of 56 atoms whose images lie 10.7 Å apart. There, at one mean-value k-point, away from Γ, VASP relaxed eight defect structures with PBEsol, and then, with r²SCAN, the best at each charge that the defect held. A relaxation stops, often at its first step in the second functional, once it is predicted to gain under 4 meV more in the first or 8 meV in the second, and that gain is counted. One that runs out of steps may have up to 50 meV left. The size correction (after Kumagai and Oba) uses a static permittivity of 19.0, from our DFT code's perturbation theory with r²SCAN. That functional gives this crystal a direct gap of only 0.50 eV, so the permittivity is a rough one, from a coarse k-mesh that avoids the points of high symmetry.", "Only the nearest neighbours are listed, so longer bonds may be left out."], "caution": "Some of these results are doubtful; see the notes after them.", "structure": {"origin_choice": 2, "cell": {"a": 10.717}, "sites": [["Hg", "8a", 0.125, 0.125, 0.125], ["Rh", "16d", 0.5, 0.5, 0.5], ["Se", "32e", 0.268, 0.268, 0.268]], "relaxed_in": "r²SCAN", "starting_structure": "a calculated one, made by putting other elements into a structure from the Materials Project or the Crystallography Open Database and relaxing it with the learned potential PET-OMat"}, "values": {"host_band_gap_eV": 0.95, "stable_charges": [0, -1], "further_charges_may_be_stable": true, "transition_levels": [{"charges": "0/-1", "above_valence_band_eV": null, "below_conduction_band_eV": null}]}, "ground_state": {"method": "r²SCAN", "program": "our DFT code", "energy_above_hull_meV_per_atom": 2, "magnetic_order": "none"}, "notes_on_the_results": {"notes": ["VASP then ran HSE06 on two of the defect's structures and on the perfect cell, with the atoms held. Those are the states that were stable in r²SCAN or might become so, and the hybrid hasn't tested any other charge. The valence-band top is the perfect cell's highest level, moved by HSE06's own step from its k-point to the true top, and the gap of 1.0 eV is HSE06's by our DFT code. These values leave out spin–orbit coupling, which narrows the ground state's gap by 0.09 eV. The step from the perfect cell's highest filled level to the valence-band top is 0.05 eV, by two HSE06 runs in our DFT code on r²SCAN's structures: the perfect supercell at its one k-point, and the crystal's own cell on a k-mesh. Having only one k-point shifts that level, usually downwards through the exact exchange, and counting the step from it cancels that error.", "As the Fermi level rises through the gap, the defect's charge goes from 0 to −1. (0/−1) isn't settled: at a charge of 0, no state was found that holds its hole, but with a calculated band mass of 4.9 free-electron masses that would be bound too tightly for a hydrogen-like model. It isn't known whether the defect can turn positive.", "Counting from the valence-band top, the study from r²SCAN's energies, in the same gap, has (0/−1) not settled.", "At a charge of −1, it has 4 Se at 2.59 Å, where Hg had 4 Se at 2.65 Å.", "In HSE06 some of the charge is in a band at a charge of 0, so that state is left out.", "These further numbers aren't settled. A state at a charge of 0 isn't counted, since some of the charge is in a band. If it is counted, then by HSE06's own states, at 0 and −1, (0/−1) lies 0.18 eV above the valence-band top. The energy of so spread a hole depends on the cell. At its one k-point, the perfect crystal's highest filled level lies 0.05 eV below the valence-band top, and the hole gains up to 0.11 eV by exchange with itself.", "The remaining notes are on the crystal's structure and ground state.", "In r²SCAN, a gap as narrow as this crystal's is often half the real one, or less."]}, "run_times": {"this_property": ["Our DFT code, r²SCAN single point (14 atoms, 3×3×3 k-mesh): 9 s on 4 vCPUs (Intel Xeon).", "Our DFT code, HSE06 single point with band energies (14 atoms, 4×4×4 k-mesh, bands at 2 k-points): 2.0 min on 16 vCPUs (Intel Xeon).", "Our DFT code, HSE06 single point (14 atoms, 4×4×4 k-mesh): 22 s on 16 vCPUs (AMD EPYC).", "Our DFT code, r²SCAN single point with band energies (14 atoms, 4×4×4 k-mesh, bands at 4 k-points): 17 s on 4 vCPUs (Intel Xeon).", "Our DFT code, r²SCAN DFPT permittivity and Born charges with their ground state (14 atoms, 3×3×3 k-mesh): 8.6 min on 4 vCPUs (Intel Xeon).", "Our DFT code, r²SCAN DFPT Γ-point phonons with their ground state (14 atoms, 3×3×3 k-mesh): 14 min on 16 vCPUs (Intel Xeon).", "pydefect, finite-size charge corrections, 8 runs: 2 to 3 s each on 4 vCPUs, summing to 19 s.", "Our DFT code, HSE06 single point of the perfect supercell for the step to the valence-band top (56 atoms, 1 k-point): 50 s on 16 vCPUs (Intel Xeon).", "Our DFT code, HSE06 single point with band edges for the step to the valence-band top (14 atoms, 80 k-points): 1.8 min on 16 vCPUs (Intel Xeon).", "Its runs, timed or not, include those on the perfect crystal, and the semilocal search for the defect's structures."]}}